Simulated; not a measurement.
{"formula": "SrPd8P2", "space_group": "C2/m", "property": "optical response and colour of a metal", "method": {"name": "r²SCAN", "program": "dft", "known_error": "In our tests on 21 metals, its reflectance near 633 nm missed the measured one by 4 percentage points in the median, but by 19 to 28 in copper, TiN and AuAl₂, and in an earlier test by 38 in VN."}, "notes": ["The spectrum is that of independent particles, without local fields or spin–orbit coupling. The free electrons' damping isn't calculated, but taken as 0.1 eV. The transitions between bands are smeared by 0.1 eV, and their lifetimes, which would smooth peaks and dips, are left out.", "A reflectance is a flat surface's at normal incidence, and the colour is that of its mirror reflection in daylight. They and ε are means over polarisations. The film is free-standing and has that mean ε, and the sunlight is AM1.5G. The sphere is far smaller than the wavelength, and a value for a range is a mean over photon energy.", "The lowest plasmon is taken as the first energy at which ε₁ rises through zero with an ε₂ under 2, or under 5 if that zero is sharp."], "values": {"unscreened_plasma_energy_of_free_electrons_eV": 3.82, "least_unscreened_plasma_energy_over_polarisations_eV": 2.92, "polarisation_of_plasmon_and_onset": "in the direction in which the crystal conducts best", "lowest_plasmon_eV": null, "interband_onset_eV": null, "reflectance_percent": {"450 nm": 53, "550 nm": 56, "633 nm": 57, "650 nm": 57}, "permittivity_at_633_nm": {"ε1": -4.1, "ε2": 19}, "interband_ε2": {"0.5 eV": 65, "0.75 eV": 46, "1 eV": 37, "1.25 eV": 29, "1.5 eV": 24, "2 eV": 18, "3 eV": 11, "5 eV": 4.5}, "plasmonic_quality_−ε1/ε2_at_633_nm": 0.22, "colour_CIELAB": {"L*": 80, "a*": 0, "b*": 3, "C*": 3}, "sunlight_absorbed_by_an_opaque_piece_percent": 39, "daylight_through_a_10_nm_film_percent": 26, "width_of_hyperbolic_range_eV": 0.0, "absorption_of_a_small_sphere_in_water_um2_per_um3": {"400 to 700 nm": 19, "700 to 1350 nm": 5.3}, "mean_interband_ε2_from_800_to_2500_nm": 38}, "structure": {"cell": {"a": 11.812, "b": 4.079, "c": 9.373, "beta": 127.58}, "sites": [["Sr", "2a", 0, 0, 0], ["Pd", "4i", 0.0309, 0, 0.3771], ["Pd", "4i", 0.2532, 0, 0.9032], ["Pd", "4i", 0.3232, 0, 0.6514], ["Pd", "4i", 0.3391, 0, 0.3592], ["P", "4i", 0.4336, 0, 0.21]], "relaxed_in": "r²SCAN", "starting_structure": "a guess, made by putting other elements into another crystal's structure, and relaxing or resizing it with learned potentials"}, "ground_state": {"method": "r²SCAN", "program": "dft", "energy_above_hull_meV_per_atom": 2, "magnetic_order": "none"}, "notes_on_the_results": {"notes": ["The free electrons' plasma energy is 3.82 eV (4.5 nearly perpendicular to the bc plane, 3.9 along b and 2.9 at 3° from c). The plasmon is given for light polarised in the direction in which the crystal conducts best. That polarisation's ε₁ first rises through zero at 5.37 eV, but with an ε₂ of 3.8 that is too damped to count as a plasmon. With such a loss a zero counts only if its width is under a fifth of its energy, and this one's width is 3.61 eV. That polarisation has no plasmon up to 24 eV.", "For light polarised in the direction in which the crystal conducts best, the ε₂ of the transitions between bands is already over 1 at 0.3 eV, the lowest energy that is looked at, so no onset is given.", "At 633 nm, depending on the polarisation, the reflectance runs from 54 to 61%, a contrast of 7 points.", "The absorption of a small sphere of it in water has no strong, clear peak between 0.5 and 5 eV, but rises to 90 μm² per μm³ by 5 eV. The sphere's plasmon needs ε₁ near −3.5 and a small ε₂.", "From 0.53 eV to 1.40 eV, ε₁ is negative for one polarisation and positive for another, and that is the widest of several such stretches. But to count as hyperbolic it has to be larger in size than ε₂ in both, and no such range is 0.05 eV wide. Within that stretch it comes nearest at 0.80 eV, where ε is −31 + 44i nearly perpendicular to the bc plane and 12 + 44i at 7° from c."]}, "run_times": {"this_property": ["r²SCAN single point with independent-particle optics (11 atoms, 375 k-points, 182 bands, k·p interpolation between the k-points): 73 s on 16 vCPUs (AMD EPYC)."]}}